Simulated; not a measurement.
{"material": "Al(111) on Al-ended AlB₂(10−14) (aluminium diboride structure)", "family": "metal films on borides", "design": {"metal": "Al(111)", "substrate": "AlB2(10-14):Al"}, "interface": "Al(111) on Al-ended AlB₂(10−14) (aluminium diboride structure)", "metal_structure": "fcc", "model": "A clean film on a clean face, at 0 K. It is strained to a common cell with at least six of its atoms to a layer, and never to a smaller one or a multiple of that, even where the two lattices match, so it usually meets the face at many different sites. The work of adhesion is the work to part them, or twice the metal's surface energy if that is less. The contact angle follows from it by the Young–Dupré equation.", "method": "r²SCAN+rVV10 with PAW at 450 eV, in the DFT code. The learned potential PET-MAD searched for the face's reconstruction and the film's placing, and DFT relaxed the lowest that it found, with the ceramic's lower half held and the film's outer layers rigid. There is no dipole correction. Each material's crystal and surface energy, and an insulator's band edges, were calculated once beforehand, and aren't among this design's timed runs.", "check_against_measurements": {"summary": "The work of adhesion was compared with published wetting, mostly read at second hand (Samsonov 1973, Passerone 2006 and 2007, and others). Nearly all is of liquid drops, whose works were divided by 0.78, the median ratio of the liquids' measured tensions to the calculated surface energies. On 18 pairs, changes were 1.21 J/m² off, against 1.36 for predicting none. All 18 were calculated to wet fully, though 13 were measured at over 90°, perhaps on oxidised faces. Each value is then twice the metal's surface energy, whatever the substrate. With one disputed pair, Cu on TiB₂, the method is no better than predicting no change. The height is unchecked. Those pairs are all on TiB₂, ZrB₂ and HfB₂, so the other borides are unchecked, as are films of Sb, Bi and compounds.", "properties": {"work of adhesion": {"bar": "missed, with an error in a change of 1.21 J/m² where at most 0.45 was allowed, and 55% of signs right where 80% were needed", "least_change_taken_as_resolved": "1.3 J/m²"}}}, "warnings": ["This face's ending names its highest atoms, or an ionic crystal's highest cation, which needn't make up its whole outer plane."], "work_of_adhesion_J_per_m2": 1.87, "work_to_part_J_per_m2": 1.87, "work_to_part_before_sides_relax_J_per_m2": 2.25, "work_to_part_by_PET_MAD_J_per_m2": 1.75, "given_back_as_sides_relax_J_per_m2": {"film": 0.21, "ceramic": 0.17}, "contact_angle_degrees": 35, "metal_surface_energy_J_per_m2": 1.03, "ceramic_surface_energy_mean_of_both_faces_J_per_m2": 1.82, "first_layer_above_highest_ceramic_atom_angstrom": 1.83, "first_layer_to_nearest_ceramic_atom": {"Al–B": {"least_angstrom": 2.22, "mean_angstrom": 3.09, "film_atoms": 19, "film_atoms_near_the_least": 8, "near_means_within_angstrom": 0.35}, "Al–Al": {"least_angstrom": 2.5, "mean_angstrom": 2.93, "film_atoms": 19, "film_atoms_near_the_least": 13, "near_means_within_angstrom": 0.35}}, "in_the_top_angstrom_of_a_cell_of_the_bare_face": "2 Al and 2 B", "area_angstrom2": 130.2, "film_principal_strains": [0.0208, -0.0262], "angle_as_laid_between_film_shortest_in_plane_bond_and_face_shortest_repeat_degrees": 24.4, "k_mesh": [3, 3, 1], "crystals": ["AlB₂ is indexed in P6/mmm, with a = 2.994 Å, c = 3.259 Å, as DFT relaxed it. It started from the Materials Project's entry mp-944, which PET-MAD relaxed first."], "structure_relaxed_by_PET_MAD": {"cell_angstrom": [[5.777, -10.488, 0.0], [12.41, 0.0, 0.0], [0.0, 0.0, 27.8]], "elements": ["B", "B", "B", "B", "B", "B", "B", "B", "Al", "Al", "Al", "Al", "B", "B", "B", "B", "B", "B", "B", "B", "Al", "Al", "Al", "Al", "B", "B", "B", "B", "B", "B", "B", "B", "Al", "Al", "Al", "Al", "B", "B", "B", "B", "B", "B", "B", "B", "Al", "Al", "Al", "Al", "B", "B", "B", "B", "B", "B", "B", "B", "Al", "Al", "Al", "Al", "B", "B", "B", "B", "B", "B", "B", "B", "Al", "Al", "Al", "Al", "B", "B", "B", "B", "B", "B", "B", "B", "Al", "Al", "Al", "Al", "B", "B", "B", "B", "B", "B", "B", "B", "Al", "Al", "Al", "Al", "B", "B", "B", "B", "B", "B", "B", "B", "Al", "Al", "Al", "Al", "B", "B", "B", "B", "B", "B", "B", "B", "Al", "Al", "Al", "Al", "B", "B", "B", "B", "B", "B", "B", "B", "Al", "Al", "Al", "Al", "Al", "Al", "Al", "Al", "Al", "Al", "Al", "Al", "Al", "Al", "Al", "Al", "Al", "Al", "Al", "Al", "Al", "Al", "Al", "Al", "Al", "Al", "Al", "Al", "Al", "Al", "Al", "Al", "Al", "Al", "Al", "Al", "Al", "Al", "Al", "Al", "Al", "Al", "Al", "Al", "Al", "Al", "Al", "Al", "Al", "Al", "Al", "Al", "Al", "Al", "Al", "Al", "Al", "Al", "Al", "Al", "Al", "Al", "Al", "Al", "Al", "Al", "Al", "Al", "Al", "Al", "Al", "Al", "Al", "Al", "Al", "Al", "Al", "Al", "Al", "Al"], "positions_angstrom": [[14.884, -8.887, 5.5], [13.44, -6.265, 5.5], [11.996, -3.642, 5.5], [10.552, -1.02, 5.5], [14.822, -7.213, 5.593], [13.378, -4.591, 5.593], [11.933, -1.969, 5.593], [16.266, -9.835, 5.593], [5.706, -0.274, 5.824], [10.038, -8.14, 5.824], [8.594, -5.518, 5.824], [7.15, -2.896, 5.824], [1.026, -1.142, 6.111], [5.359, -9.008, 6.111], [3.915, -6.386, 6.111], [2.471, -3.764, 6.111], [2.433, -2.076, 6.35], [6.766, -9.943, 6.35], [5.321, -7.32, 6.35], [3.877, -4.698, 6.35], [12.947, -8.245, 6.282], [11.503, -5.623, 6.282], [10.059, -3.001, 6.282], [8.615, -0.379, 6.282], [3.913, -1.261, 6.819], [8.246, -9.128, 6.819], [6.802, -6.506, 6.819], [5.358, -3.884, 6.819], [9.671, -10.052, 7.11], [8.226, -7.43, 7.11], [6.782, -4.808, 7.11], [5.338, -2.186, 7.11], [15.938, -8.308, 7.319], [14.494, -5.686, 7.319], [13.049, -3.064, 7.319], [11.605, -0.442, 7.319], [11.137, -9.246, 7.637], [9.692, -6.624, 7.637], [8.248, -4.002, 7.637], [6.804, -1.379, 7.637], [12.573, -10.163, 7.9], [11.129, -7.541, 7.9], [9.684, -4.919, 7.9], [8.24, -2.297, 7.9], [2.075, -0.565, 8.029], [6.408, -8.431, 8.029], [4.964, -5.809, 8.029], [3.52, -3.187, 8.029], [14.021, -9.366, 8.394], [12.577, -6.744, 8.394], [11.133, -4.122, 8.394], [9.688, -1.499, 8.394], [14.004, -7.666, 8.673], [12.56, -5.044, 8.673], [11.116, -2.422, 8.673], [15.449, -10.288, 8.673], [4.921, -0.707, 8.899], [9.254, -8.573, 8.899], [7.81, -5.951, 8.899], [6.365, -3.329, 8.899], [15.458, -6.865, 9.158], [14.014, -4.242, 9.158], [12.57, -1.62, 9.158], [16.903, -9.487, 9.158], [1.605, -2.534, 9.417], [5.937, -10.4, 9.417], [4.493, -7.778, 9.417], [3.049, -5.156, 9.417], [12.13, -8.693, 9.673], [10.684, -6.078, 9.676], [9.239, -3.451, 9.662], [7.799, -0.827, 9.671], [3.039, -1.742, 9.948], [7.375, -9.607, 9.951], [5.927, -6.986, 9.956], [4.479, -4.367, 9.977], [3.039, -0.032, 10.178], [7.371, -7.902, 10.186], [5.921, -5.282, 10.21], [4.484, -2.657, 10.193], [15.018, -8.806, 10.428], [13.583, -6.19, 10.432], [12.136, -3.572, 10.412], [10.69, -0.942, 10.419], [10.244, -9.734, 10.726], [8.793, -7.116, 10.736], [7.354, -4.492, 10.723], [5.914, -1.866, 10.734], [5.894, -0.165, 11.031], [10.224, -8.038, 11.007], [8.78, -5.414, 11.019], [7.343, -2.792, 11.013], [1.16, -1.074, 11.25], [5.501, -8.93, 11.221], [4.046, -6.314, 11.283], [2.606, -3.694, 11.266], [13.142, -9.85, 11.44], [11.675, -7.241, 11.498], [10.236, -4.614, 11.491], [8.791, -1.992, 11.491], [13.13, -8.146, 11.735], [11.688, -5.527, 11.729], [10.255, -2.894, 11.646], [8.803, -0.285, 11.727], [4.01, -1.202, 12.076], [8.388, -9.072, 12.191], [6.901, -6.46, 12.137], [5.466, -3.816, 12.11], [14.592, -7.347, 12.209], [13.16, -4.714, 12.156], [11.71, -2.098, 12.165], [16.047, -9.961, 12.201], [16.023, -8.266, 12.464], [14.604, -5.629, 12.523], [13.141, -3.024, 12.459], [11.71, -0.397, 12.46], [11.271, -9.148, 12.851], [9.807, -6.582, 12.776], [8.374, -3.899, 12.82], [6.878, -1.272, 12.818], [2.158, -2.232, 12.993], [6.533, -10.105, 13.036], [5.042, -7.48, 13.052], [3.639, -4.823, 13.071], [2.216, -0.533, 13.207], [6.501, -8.393, 13.218], [5.079, -5.752, 13.317], [3.613, -3.097, 13.303], [14.16, -9.345, 13.439], [12.842, -6.52, 13.444], [11.32, -3.912, 13.406], [9.947, -1.471, 13.425], [20.522, -18.808, 15.671], [17.171, -9.465, 14.384], [17.438, -12.306, 15.554], [19.667, -10.683, 15.267], [22.108, -9.024, 15.126], [19.903, -13.452, 15.1], [22.273, -11.841, 14.885], [12.177, -10.297, 15.207], [20.333, -16.131, 15.424], [22.61, -14.584, 15.191], [24.972, -13.018, 15.226], [14.802, -11.074, 15.592], [22.836, -17.314, 15.286], [25.093, -15.648, 14.704], [15.137, -13.967, 15.349], [25.45, -18.334, 15.239], [27.679, -16.705, 15.367], [17.76, -15.256, 15.642], [17.777, -18.053, 15.549], [18.784, -19.227, 17.741], [15.653, -9.733, 17.769], [15.79, -12.532, 17.722], [18.182, -10.838, 17.715], [20.516, -9.239, 17.586], [18.422, -13.63, 17.748], [20.754, -11.985, 17.484], [23.04, -10.337, 17.577], [18.656, -16.459, 17.771], [20.992, -14.687, 17.65], [23.287, -13.071, 17.517], [13.17, -11.468, 17.685], [21.258, -17.425, 17.795], [23.558, -15.83, 17.584], [25.855, -14.21, 17.632], [23.766, -18.618, 17.519], [26.073, -16.946, 17.662], [15.999, -15.298, 17.712], [28.598, -18.073, 17.715], [11.421, -8.862, 19.997], [13.989, -9.966, 19.997], [14.203, -12.726, 19.997], [16.556, -11.07, 19.997], [18.91, -9.414, 19.997], [16.77, -13.83, 19.997], [19.124, -12.174, 19.997], [21.477, -10.518, 19.997], [16.984, -16.59, 19.997], [19.338, -14.934, 19.997], [21.691, -13.278, 19.997], [24.045, -11.622, 19.997], [19.552, -17.694, 19.997], [21.905, -16.038, 19.997], [24.259, -14.382, 19.997], [22.119, -18.798, 19.997], [24.473, -17.142, 19.997], [26.826, -15.486, 19.997], [27.04, -18.246, 19.997], [20.479, -18.982, 22.3], [17.27, -9.598, 22.3], [17.483, -12.358, 22.3], [19.837, -10.702, 22.3], [22.19, -9.046, 22.3], [20.051, -13.462, 22.3], [22.404, -11.806, 22.3], [12.348, -10.15, 22.3], [20.265, -16.222, 22.3], [22.618, -14.566, 22.3], [24.972, -12.91, 22.3], [14.916, -11.254, 22.3], [22.832, -17.326, 22.3], [25.186, -15.67, 22.3], [15.13, -14.014, 22.3], [25.4, -18.43, 22.3], [27.754, -16.774, 22.3], [17.697, -15.118, 22.3], [17.911, -17.878, 22.3]]}, "structure_relaxed_by_DFT": {"cell_angstrom": [[5.777, -10.488, 0.0], [12.41, 0.0, 0.0], [0.0, 0.0, 27.8]], "elements": ["B", "B", "B", "B", "B", "B", "B", "B", "Al", "Al", "Al", "Al", "B", "B", "B", "B", "B", "B", "B", "B", "Al", "Al", "Al", "Al", "B", "B", "B", "B", "B", "B", "B", "B", "Al", "Al", "Al", "Al", "B", "B", "B", "B", "B", "B", "B", "B", "Al", "Al", "Al", "Al", "B", "B", "B", "B", "B", "B", "B", "B", "Al", "Al", "Al", "Al", "B", "B", "B", "B", "B", "B", "B", "B", "Al", "Al", "Al", "Al", "B", "B", "B", "B", "B", "B", "B", "B", "Al", "Al", "Al", "Al", "B", "B", "B", "B", "B", "B", "B", "B", "Al", "Al", "Al", "Al", "B", "B", "B", "B", "B", "B", "B", "B", "Al", "Al", "Al", "Al", "B", "B", "B", "B", "B", "B", "B", "B", "Al", "Al", "Al", "Al", "B", "B", "B", "B", "B", "B", "B", "B", "Al", "Al", "Al", "Al", "Al", "Al", "Al", "Al", "Al", "Al", "Al", "Al", "Al", "Al", "Al", "Al", "Al", "Al", "Al", "Al", "Al", "Al", "Al", "Al", "Al", "Al", "Al", "Al", "Al", "Al", "Al", "Al", "Al", "Al", "Al", "Al", "Al", "Al", "Al", "Al", "Al", "Al", "Al", "Al", "Al", "Al", "Al", "Al", "Al", "Al", "Al", "Al", "Al", "Al", "Al", "Al", "Al", "Al", "Al", "Al", "Al", "Al", "Al", "Al", "Al", "Al", "Al", "Al", "Al", "Al", "Al", "Al", "Al", "Al", "Al", "Al", "Al", "Al", "Al", "Al"], "positions_angstrom": [[14.884, -8.887, 5.5], [13.44, -6.265, 5.5], [11.996, -3.642, 5.5], [10.552, -1.02, 5.5], [14.822, -7.213, 5.593], [13.378, -4.591, 5.593], [11.933, -1.969, 5.593], [16.266, -9.835, 5.593], [5.706, -0.274, 5.824], [10.038, -8.14, 5.824], [8.594, -5.518, 5.824], [7.15, -2.896, 5.824], [1.026, -1.142, 6.111], [5.359, -9.008, 6.111], [3.915, -6.386, 6.111], [2.471, -3.764, 6.111], [2.433, -2.076, 6.35], [6.766, -9.943, 6.35], [5.321, -7.32, 6.35], [3.877, -4.698, 6.35], [12.947, -8.245, 6.282], [11.503, -5.623, 6.282], [10.059, -3.001, 6.282], [8.615, -0.379, 6.282], [3.913, -1.261, 6.819], [8.246, -9.128, 6.819], [6.802, -6.506, 6.819], [5.358, -3.884, 6.819], [9.671, -10.052, 7.11], [8.226, -7.43, 7.11], [6.782, -4.808, 7.11], [5.338, -2.186, 7.11], [15.938, -8.308, 7.319], [14.494, -5.686, 7.319], [13.049, -3.064, 7.319], [11.605, -0.442, 7.319], [11.137, -9.246, 7.637], [9.692, -6.624, 7.637], [8.248, -4.002, 7.637], [6.804, -1.379, 7.637], [12.573, -10.163, 7.9], [11.129, -7.541, 7.9], [9.684, -4.919, 7.9], [8.24, -2.297, 7.9], [2.075, -0.565, 8.029], [6.408, -8.431, 8.029], [4.964, -5.809, 8.029], [3.52, -3.187, 8.029], [14.021, -9.366, 8.394], [12.577, -6.744, 8.394], [11.133, -4.122, 8.394], [9.688, -1.499, 8.394], [14.004, -7.666, 8.673], [12.56, -5.044, 8.673], [11.116, -2.422, 8.673], [15.449, -10.288, 8.673], [4.921, -0.707, 8.899], [9.254, -8.573, 8.899], [7.81, -5.951, 8.899], [6.365, -3.329, 8.899], [15.458, -6.865, 9.158], [14.014, -4.242, 9.158], [12.57, -1.62, 9.158], [16.903, -9.487, 9.158], [1.605, -2.534, 9.417], [5.937, -10.4, 9.417], [4.493, -7.778, 9.417], [3.049, -5.156, 9.417], [12.151, -8.682, 9.656], [10.706, -6.066, 9.652], [9.259, -3.444, 9.648], [7.821, -0.818, 9.654], [3.043, -1.74, 9.943], [7.38, -9.606, 9.94], [5.935, -6.982, 9.94], [4.485, -4.364, 9.966], [3.043, -0.03, 10.194], [7.373, -7.9, 10.208], [5.924, -5.28, 10.228], [4.485, -2.655, 10.213], [15.033, -8.794, 10.414], [13.608, -6.179, 10.416], [12.158, -3.562, 10.398], [10.708, -0.933, 10.401], [10.254, -9.725, 10.727], [8.804, -7.111, 10.741], [7.357, -4.488, 10.748], [5.921, -1.862, 10.739], [5.909, -0.155, 11.017], [10.24, -8.028, 10.991], [8.791, -5.403, 11.014], [7.352, -2.783, 10.995], [1.166, -1.073, 11.257], [5.512, -8.925, 11.214], [4.053, -6.308, 11.29], [2.62, -3.688, 11.284], [13.144, -9.842, 11.454], [11.688, -7.228, 11.469], [10.246, -4.605, 11.466], [8.798, -1.988, 11.455], [13.142, -8.129, 11.702], [11.708, -5.509, 11.67], [10.263, -2.886, 11.634], [8.813, -0.274, 11.7], [4.026, -1.171, 12.078], [8.423, -9.048, 12.213], [6.948, -6.449, 12.156], [5.514, -3.799, 12.152], [14.602, -7.338, 12.226], [13.162, -4.701, 12.183], [11.705, -2.091, 12.204], [16.05, -9.959, 12.199], [16.021, -8.267, 12.477], [14.608, -5.617, 12.557], [13.139, -3.015, 12.482], [11.714, -0.387, 12.466], [11.3, -9.123, 12.892], [9.846, -6.574, 12.798], [8.39, -3.868, 12.866], [6.911, -1.253, 12.855], [2.169, -2.222, 13.002], [6.542, -10.09, 13.037], [5.054, -7.477, 13.036], [3.666, -4.809, 13.116], [2.226, -0.51, 13.198], [6.523, -8.374, 13.205], [5.107, -5.764, 13.298], [3.644, -3.072, 13.31], [14.141, -9.324, 13.44], [12.787, -6.549, 13.396], [11.267, -3.947, 13.389], [9.879, -1.459, 13.391], [20.593, -18.819, 15.69], [17.168, -9.473, 14.4], [17.411, -12.255, 15.529], [19.691, -10.655, 15.273], [22.132, -9.003, 15.169], [19.879, -13.452, 15.116], [22.264, -11.847, 14.914], [12.178, -10.299, 15.25], [20.358, -16.141, 15.362], [22.583, -14.558, 15.232], [24.981, -13.019, 15.248], [14.807, -11.073, 15.614], [22.878, -17.3, 15.28], [25.079, -15.658, 14.766], [15.169, -13.931, 15.399], [25.465, -18.342, 15.262], [27.728, -16.688, 15.393], [17.78, -15.238, 15.645], [17.857, -18.05, 15.58], [18.802, -19.252, 17.751], [15.677, -9.745, 17.792], [15.802, -12.546, 17.737], [18.192, -10.847, 17.733], [20.516, -9.244, 17.644], [18.426, -13.619, 17.752], [20.755, -11.994, 17.519], [23.036, -10.354, 17.631], [18.658, -16.467, 17.77], [20.978, -14.698, 17.654], [23.283, -13.089, 17.622], [13.174, -11.486, 17.714], [21.264, -17.423, 17.799], [23.559, -15.835, 17.632], [25.863, -14.229, 17.64], [23.758, -18.624, 17.575], [26.067, -16.958, 17.683], [16.013, -15.31, 17.735], [28.61, -18.088, 17.728], [11.413, -8.868, 20.003], [13.981, -9.972, 20.003], [14.195, -12.732, 20.003], [16.548, -11.076, 20.003], [18.902, -9.42, 20.003], [16.762, -13.836, 20.003], [19.116, -12.18, 20.003], [21.469, -10.524, 20.003], [16.976, -16.596, 20.003], [19.33, -14.94, 20.003], [21.683, -13.284, 20.003], [24.037, -11.628, 20.003], [19.544, -17.7, 20.003], [21.897, -16.044, 20.003], [24.251, -14.388, 20.003], [22.111, -18.804, 20.003], [24.465, -17.148, 20.003], [26.818, -15.492, 20.003], [27.032, -18.252, 20.003], [20.471, -18.988, 22.307], [17.262, -9.604, 22.307], [17.475, -12.364, 22.307], [19.829, -10.708, 22.307], [22.182, -9.051, 22.307], [20.043, -13.468, 22.307], [22.396, -11.812, 22.307], [12.34, -10.156, 22.307], [20.257, -16.228, 22.307], [22.61, -14.572, 22.307], [24.964, -12.916, 22.307], [14.908, -11.26, 22.307], [22.824, -17.332, 22.307], [25.178, -15.676, 22.307], [15.122, -14.02, 22.307], [25.392, -18.436, 22.307], [27.746, -16.78, 22.307], [17.689, -15.124, 22.307], [17.903, -17.884, 22.307]]}, "run_times": ["search of a film's placings with PET-MAD (208 atoms): 170 s on 16 vCPUs (AMD EPYC).", "r²SCAN+rVV10 relaxation of a slab, 5 runs (76 to 208 atoms): 52 to 1,032 s each on 16 vCPUs (AMD EPYC, Intel Xeon)."]}